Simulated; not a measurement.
{"formula": "C15H13N3O2", "space_group": "Pc", "property": "orbital make-up of the electronic states", "method": {"name": "r²SCAN+rVV10, with Löwdin's projections of the states", "program": "our DFT code", "known_error": "In our tests on 61 crystals, our DFT code and VASP agreed within 0.05 eV on a centre and 1 point on a share nine times in ten, but another choice of orbitals often changes a share by 10 to 60% of itself, and typically moves a centre by 0.1 eV, or by 0.3 for an early metal's d and 0.7 for a metal's p."}, "notes": ["Our DFT code projects the states on free atoms' orbitals, made orthogonal by Löwdin's method, and our own script averages over energy, so counts and shares are approximate.", "A shell's centre is the mean energy of the middle 80% of its filled states, over all its element's atoms, and its marks are the means around their 10% and 90% points. Its count includes its share of the bonds, so a formally empty shell has one too.", "Energies are from the valence-band top, and states are counted down to −12 eV. A shell may have gaps between its marks, so its centre is a mean and needn't be a level. Weight in a distant band can pull a mark far out, and the centre too.", "The shares of the highest filled and the lowest empty state are means over any states that are degenerate with them. Those within 0.3 eV can differ, since a flatter band nearby can outweigh that state.", "The rest of the states lies in shells that aren't named, such as most elements' outer s, or in no orbital, as between the atoms."], "caution": "Some of these results are doubtful; see the notes after them.", "structure": {"cell": {"a": 6.198, "b": 12.21, "c": 8.352, "beta": 93.42}, "sites": [["C", "2a", 0, 0.0006, 0], ["C", "2a", 0.0114, 0.444, 0.1162], ["C", "2a", 0.0404, 0.17, 0.8506], ["C", "2a", 0.1113, 0.0644, 0.8926], ["C", "2a", 0.2074, 0.4167, 0.065], ["C", "2a", 0.3045, 0.3135, 0.1046], ["C", "2a", 0.5599, 0.3538, 0.6195], ["C", "2a", 0.6321, 0.2698, 0.5236], ["C", "2a", 0.6868, 0.4459, 0.6496], ["C", "2a", 0.7452, 0.148, 0.0225], ["C", "2a", 0.8195, 0.0421, 0.0658], ["C", "2a", 0.835, 0.2783, 0.4609], ["C", "2a", 0.8576, 0.2112, 0.9133], ["C", "2a", 0.8906, 0.456, 0.5859], ["C", "2a", 0.9644, 0.3691, 0.4934], ["H", "2a", 0.0592, 0.0804, 0.5308], ["H", "2a", 0.1222, 0.3741, 0.4443], ["H", "2a", 0.1289, 0.2176, 0.7673], ["H", "2a", 0.2209, 0.2576, 0.1828], ["H", "2a", 0.2973, 0.4708, -0.0098], ["H", "2a", 0.4051, 0.3469, 0.6728], ["H", "2a", 0.4879, 0.1397, 0.1691], ["H", "2a", 0.5336, 0.1976, 0.5005], ["H", "2a", 0.6296, 0.512, 0.7231], ["H", "2a", 0.7308, -0.0064, 0.1487], ["H", "2a", 0.7988, 0.2917, 0.8805], ["H", "2a", 0.8923, 0.2132, 0.3857], ["H", "2a", 0.9298, 0.3838, 0.1867], ["O", "2a", 0.3338, 0.0795, 0.3391], ["O", "2a", 0.3988, 0.0789, 0.7331], ["N", "2a", 0.2914, 0.0199, 0.8188], ["N", "2a", 0.486, 0.2862, 0.0461], ["N", "2a", 0.5642, 0.1868, 0.0873]], "relaxed_in": "r²SCAN+rVV10", "starting_structure": "a measured one from the Crystallography Open Database"}, "values": {"filled_shells": {"C 2p": {"electrons_per_atom": 2.8, "centre_eV": -5.3, "lower_mark_eV": -9.8, "upper_mark_eV": -1.6}, "H 1s": {"electrons_per_atom": 0.7, "centre_eV": -6.43, "lower_mark_eV": -10.2, "upper_mark_eV": -3.5}, "O 2p": {"electrons_per_atom": 4.4, "centre_eV": -4.23, "lower_mark_eV": -9.0, "upper_mark_eV": -2.0}, "N 2p": {"electrons_per_atom": 2.7, "centre_eV": -6.16, "lower_mark_eV": -9.7, "upper_mark_eV": -1.4}}, "shares_within_0.3_eV_of_the_valence_band_top_percent": {"C 2p": 64, "N 2p": 29, "O 2p": 6, "the rest": 1}, "shares_within_0.3_eV_of_the_conduction_band_bottom_percent": {"C 2p": 38, "O 2p": 33, "N 2p": 26, "the rest": 3}, "shares_of_the_highest_filled_state_percent": {"C 2p": 61, "N 2p": 31, "O 2p": 6, "the rest": 1}, "shares_of_the_lowest_empty_state_percent": {"C 2p": 35, "O 2p": 34, "N 2p": 28, "the rest": 3}}, "ground_state": {"method": "r²SCAN+rVV10", "program": "our DFT code", "energy_above_hull_meV_per_atom": 326, "magnetic_order": "none"}, "notes_on_the_results": {"notes": ["What a shell has below the lowest energy that is counted, as in the 2s bands of N, O and F, is left out, so its count can be short. That limit may run through a band here, so the marks and centres of H 1s may depend on it.", "The remaining notes are on the crystal's structure and ground state.", "Its volume ends 8% smaller and its cell's c ends 7% shorter than in the measured structure from which it began. The calculation leaves out thermal and zero-point expansion.", "In our tests on crystals of molecules, so narrow a gap in r²SCAN+rVV10 was typically 25 to 40% narrower than HSE06's, which may itself be too narrow."]}, "run_times": {"this_property": ["Our DFT code, r²SCAN+rVV10 single point with density of states (66 atoms, 36 k-points, 315-point k-mesh for the density of states): 4.9 min on 16 vCPUs (Intel Xeon)."]}}